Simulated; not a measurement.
{"formula": "Sr3In2As4", "space_group": "Pnnm", "property": "electronic permittivity and Born charges", "method": {"name": "HSE06 perturbation theory, with the ions held, on the structure from r²SCAN+rVV10", "program": "dft", "known_error": "In our tests of HSE06 on 19 crystals without moments, the electronic permittivity was typically 2% from the measured one, and at worst 35% too low."}, "notes": ["The structure's stability wasn't tested in HSE06."], "caution": "Some of these results are doubtful; see the notes after them.", "values": {"electronic_permittivity": null, "refractive_index": null, "principal_refractive_indices": null, "birefringence": null, "reflectance_below_the_gap": null, "electronic_polarisability_Å3_per_formula_unit": null, "electronic_permittivity_tensor": null, "born_charges_e": null}, "structure": {"cell": {"a": 6.951, "b": 16.661, "c": 4.433}, "sites": [["Sr", "2a", 0, 0, 0], ["Sr", "4g", 0.2914, 0.1982, 0], ["In", "4g", 0.1363, 0.4144, 0], ["As", "4g", 0.2384, 0.8327, 0], ["As", "4g", 0.2431, 0.569, 0]], "relaxed_in": "r²SCAN+rVV10", "starting_structure": "a calculated one from the Alexandria database"}, "ground_state": {"method": "r²SCAN+rVV10", "program": "dft", "energy_above_hull_meV_per_atom": 0, "magnetic_order": "none"}, "notes_on_the_results": {"notes": ["The numbers that follow are only as calculated, and are too unsure to count as results. The response to a field didn't converge with the k-points of our usual mesh, and no finer one was run.", "Electronic permittivity ε∞, with the ions held: 8.44 along a, 8.89 along b and 9.29 along c, with a mean of 8.87. Well below the gap and above the vibrations, the mean gives a refractive index of 2.979, and the birefringence is 0.143.", "Born charges in e, as means over directions: Sr1 +2.14 (principal values +1.45, +2.06 and +2.92), Sr2 +2.49 (principal values +1.91, +2.27 and +3.29), In +2.40 (principal values +1.82, +2.52 and +2.88), As1 −3.14 (principal values −3.78, −3.17 and −2.46), As2 −2.83 (principal values −3.23, −2.86 and −2.40).", "Where the gap without exact exchange is narrow or closed, as it is here, HSE06's electronic permittivity can be far off.", "The remaining notes are on the crystal's structure and ground state.", "Learned potentials relaxed some other structures of this formula and put them higher, and DFT didn't calculate them, so one may still be lower.", "At its size, the gap in r²SCAN+rVV10 is typically 20 to 40% too narrow, by our tests, and can be under half the real one."]}, "run_times": {"this_property": ["HSE06 single point (18 atoms, 16 k-points): 28 s on 16 vCPUs (Intel Xeon).", "HSE06 DFPT permittivity and Born charges with their ground state (18 atoms, 16 k-points): 16 min on 32 vCPUs (AMD EPYC).", "Together these used 8.7 vCPU-hours."]}}